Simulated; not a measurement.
{"material": "amorphous SiO₂/largely crystalline HfO₂ with an oxide layer of 50% Ge and 50% Lu", "family": "dipole layers between amorphous silica and largely crystalline hafnia", "design": {"dopant": "Ge", "codopant": "Lu", "share": 50}, "added_cations_1e14_per_cm2": {"Ge": 3.63, "Lu": 3.63}, "method": "Learned potentials made this structure. NEP89 quenched the two films, and PET-MAD relaxed them, and then, with every mass set to 25 u, melted the middle of the stack at 5000 K, held it at 3200 K for 4.5 ps, cooled it to 1400 K in 9 ps and then to 100 K, and relaxed it. r²SCAN at 500 eV (PAW, Γ point, dipole correction) then relaxed it for up to 12 steps, towards 0.12 eV/Å. Atoms tagged 0 stayed where the potentials put them, and those tagged 2 moved as one body. The undoped stacks' and crystalline oxides' values were calculated beforehand in the DFT code, with the same PAW files. A threshold shift is the vacuum step of a blank, which is the same stack with a layer of HfO₂, less this stack's.", "check_against_measurements": "This method missed its check: for six elements, differences between mean shifts were 0.32 V off, where 0.25 was allowed and predicting no change gives 0.44. That supports a large change's direction, and not its size. The other quantities are unchecked. No measured shift was compared for Ge. No measured shift was compared for Lu.", "limits": "There is no silicon channel, gate metal or fixed charge, and the layer was put at the interface by hand. The potentials have no explicit long-range electrostatics. PET-MAD's energies favour large dipoles more than r²SCAN's do, so it probably exaggerates differences between layers. The slab's free faces can set its gap. The melt's height is fixed by an assumed volume for each oxide, which the added thickness mostly repeats.", "note": "This is one small glass. Its step scatters from glass to glass by 0.6 to 1.2 V, depending on the layer, so only the mean of many is a prediction. A state's shares are as the DFT code divides it among the atoms, and another division would give other shares.", "zero_of_the_shifts": "The blank only adds HfO₂ to HfO₂, which should shift nothing, yet its vacuum step lies 0.26 ± 0.05 V from that of the stack with no layer, for an unknown cause. So the zero of these shifts is unsure by about that much, and those from the blank were mostly more negative than the measured ones. This layer's mean shift is negative from the blank and positive from the stack with no layer, so the calculation doesn't show which way it moves a threshold.", "threshold_shift_of_all_cells_V": {"mean": -0.124, "standard_error": 0.075, "cells": 124, "mean_from_the_stack_with_no_layer": 0.142}, "r2SCAN": {"vacuum_step_hafnia_less_silica_eV": -1.778, "slab_gap_eV": 4.045, "highest_filled_state_shares": {"Si": 0.03, "O": 0.91, "Hf": 0.0, "Lu": 0.06, "Ge": 0.0}, "lowest_empty_state_shares": {"Si": 0.04, "O": 0.59, "Hf": 0.11, "Lu": 0.05, "Ge": 0.21}, "threshold_shift_V": -0.063, "largest_force_left_eV_per_angstrom": 0.602, "dopants": {"Ge": {"effective_coordination_number": 4.09, "oxygen_bond_angstrom": 1.776, "share_of_its_oxygens_on_Si": 0.36, "share_of_its_oxygens_on_Hf": 0.43}, "Lu": {"effective_coordination_number": 4.75, "oxygen_bond_angstrom": 2.206, "share_of_its_oxygens_on_Si": 0.5, "share_of_its_oxygens_on_Hf": 0.6}}, "Si_O_Si_bridges": 42, "oxygens_on_one_Si": 12, "O_O_bonds": 0}, "structure_from_the_learned_potentials": {"cell_angstrom": [10.5, 10.5, 29.0], "elements": "Si O O O O Si Si O O O Si O Si O O Si Si O Si Si O O O O O O O Si O O Si O O O O O O O Si O Si Si O O Si O Si O O O O Si O O O O Si O O O Si O O Si O O Si O O Si Si Si O O O O Hf O O Hf Hf O O O O O Hf O O O O O Hf O O O Hf O O O O O O Hf O O Hf Hf Hf O O O O O Hf O O Hf Hf Hf O O Hf O O Hf O O O O Hf Hf O O Hf O Hf O Hf Hf O Hf Hf O O O O Lu O O Ge Ge O Lu O O O O Ge O Lu Lu O Ge O O", "tags": "1111101001001000110101010100110100111100100110101001001000011110010110111121112112111211121211222122111121221212211111122222212121221122221222221111111111111111111111", "positions_angstrom": [[7.99, 5.621, 10.014], [7.677, 0.012, 12.854], [1.993, 1.072, 11.714], [10.028, 1.022, 12.421], [7.217, 6.37, 13.984], [1.683, 9.349, 5.856], [9.977, 7.914, 10.262], [3.358, 4.165, 8.452], [4.925, 0.256, 5.614], [9.244, 9.408, 10.748], [9.61, 0.079, 6.041], [5.833, 0.377, 8.081], [2.163, 4.681, 11.906], [0.012, 7.313, 8.733], [5.95, 8.423, 5.285], [5.747, 9.278, 8.351], [8.822, 2.528, 9.836], [3.72, 4.545, 12.169], [7.364, 8.308, 6.129], [5.792, 3.165, 15.436], [2.105, 6.207, 7.7], [9.694, 6.756, 13.105], [8.967, 1.576, 5.863], [7.136, 3.374, 16.383], [4.511, 8.769, 7.405], [5.578, 8.643, 9.8], [7.072, 8.589, 7.712], [4.584, 9.181, 5.811], [8.585, 4.085, 10.16], [3.41, 9.447, 10.675], [1.116, 0.447, 8.162], [1.646, 5.906, 12.931], [8.209, 4.13, 6.553], [3.106, 8.949, 5.133], [0.728, 7.879, 11.348], [4.547, 2.708, 16.403], [10.403, 2.271, 10.225], [6.309, 2.071, 14.295], [8.014, 2.541, 6.785], [8.266, 6.064, 8.453], [8.786, 0.237, 11.634], [0.682, 6.831, 7.328], [0.907, 7.991, 6.25], [1.136, 3.419, 12.275], [6.997, 0.592, 14.199], [1.533, 2.036, 8.147], [0.652, 1.991, 11.667], [8.243, 2.182, 8.357], [1.782, 5.037, 10.317], [2.145, 10.183, 7.168], [6.48, 2.259, 6.377], [2.663, 0.337, 10.44], [10.131, 0.107, 7.598], [10.202, 5.732, 6.672], [6.596, 5.592, 10.775], [7.892, 6.78, 5.96], [8.597, 5.654, 6.904], [3.987, 2.076, 7.187], [8.492, 9.428, 5.721], [8.905, 6.8, 10.682], [0.702, 7.216, 12.831], [3.603, 6.763, 9.655], [5.426, 4.597, 14.8], [5.31, 1.259, 6.818], [0.48, 10.253, 5.162], [3.459, 1.564, 9.662], [3.064, 2.584, 8.385], [1.326, 10.348, 9.616], [4.604, 7.534, 12.01], [2.675, 5.5, 9.02], [4.243, 8.019, 10.54], [8.733, 5.909, 14.084], [0.201, 2.485, 19.952], [5.406, 4.938, 18.186], [1.938, 9.192, 22.053], [9.156, 0.055, 17.984], [5.195, 6.163, 16.155], [1.877, 7.927, 18.027], [8.936, 9.192, 22.051], [3.674, 9.088, 18.372], [1.905, 6.702, 19.819], [3.688, 8.866, 23.866], [7.138, 7.728, 19.713], [1.733, 5.339, 18.289], [0.158, 0.027, 20.123], [1.933, 1.219, 21.851], [0.172, 3.958, 18.567], [3.712, 7.819, 19.975], [3.59, 5.262, 20.076], [5.437, 3.94, 22.051], [9.055, 5.255, 18.392], [8.938, 3.944, 22.055], [5.489, 6.656, 19.651], [4.913, 7.584, 17.758], [3.686, 1.173, 23.806], [0.186, 6.425, 23.816], [3.688, 10.305, 22.335], [0.183, 9.452, 16.219], [7.187, 6.424, 23.811], [1.938, 3.944, 22.05], [0.196, 7.871, 20.038], [7.229, 0.145, 20.203], [3.649, 10.493, 20.222], [5.442, 1.122, 19.699], [0.19, 3.614, 23.865], [3.367, 5.371, 16.476], [5.437, 7.719, 23.441], [0.186, 10.307, 22.336], [7.358, 4.155, 18.32], [7.186, 3.614, 23.867], [0.234, 5.289, 20.258], [0.186, 8.867, 23.864], [8.935, 1.22, 21.855], [9.061, 2.749, 18.0], [3.516, 4.176, 18.308], [3.902, 2.525, 19.562], [8.343, 0.838, 15.269], [8.854, 1.336, 19.64], [8.872, 6.743, 19.807], [8.936, 7.72, 23.442], [8.938, 6.471, 21.857], [3.688, 6.424, 23.813], [5.436, 2.468, 23.441], [5.434, 1.219, 21.855], [0.186, 1.174, 23.808], [2.007, 1.432, 19.765], [7.185, 8.865, 23.866], [1.989, 0.046, 18.236], [5.435, 6.467, 21.858], [9.371, 7.776, 17.987], [8.937, 2.468, 23.441], [1.936, 7.721, 23.445], [8.957, 4.316, 14.122], [7.169, 5.245, 20.156], [0.187, 5.059, 22.342], [5.438, 9.19, 22.049], [3.688, 5.057, 22.34], [7.188, 1.172, 23.812], [0.316, 9.233, 18.516], [7.188, 5.056, 22.34], [1.936, 6.471, 21.86], [1.937, 2.468, 23.437], [7.188, 10.306, 22.338], [3.687, 3.614, 23.865], [1.981, 2.708, 18.027], [7.872, 8.791, 15.982], [9.524, 6.444, 15.554], [3.021, 1.254, 16.629], [8.066, 1.377, 10.725], [0.318, 4.181, 16.446], [9.03, 10.053, 16.285], [1.727, 9.736, 14.787], [6.976, 2.501, 19.402], [9.215, 3.026, 15.647], [4.685, 7.454, 14.777], [7.115, 6.168, 16.972], [1.142, 8.149, 14.156], [1.52, 0.932, 15.133], [4.393, 9.131, 14.602], [5.844, 10.086, 14.72], [5.496, 5.749, 12.544], [1.332, 6.004, 16.253], [3.242, 9.488, 16.069], [8.406, 7.244, 16.621], [4.83, 0.227, 17.976], [3.146, 9.79, 13.601]]}, "structure_after_r2SCAN": {"cell_angstrom": [10.5, 10.5, 29.0], "elements": "Si O O O O Si Si O O O Si O Si O O Si Si O Si Si O O O O O O O Si O O Si O O O O O O O Si O Si Si O O Si O Si O O O O Si O O O O Si O O O Si O O Si O O Si O O Si Si Si O O O O Hf O O Hf Hf O O O O O Hf O O O O O Hf O O O Hf O O O O O O Hf O O Hf Hf Hf O O O O O Hf O O Hf Hf Hf O O Hf O O Hf O O O O Hf Hf O O Hf O Hf O Hf Hf O Hf Hf O O O O Lu O O Ge Ge O Lu O O O O Ge O Lu Lu O Ge O O", "tags": "1111101001001000110101010100110100111100100110101001001000011110010110111121112112111211121211222122111121221212211111122222212121221122221222221111111111111111111111", "positions_angstrom": [[7.913, 5.561, 9.955], [7.552, -0.57, 12.402], [1.935, 0.877, 11.734], [9.902, 0.793, 12.41], [7.259, 5.511, 13.38], [1.683, 9.349, 5.856], [9.891, 7.791, 10.206], [3.358, 4.165, 8.452], [4.925, 0.256, 5.614], [9.366, 9.356, 10.515], [9.61, 0.079, 6.041], [5.833, 0.377, 8.081], [2.173, 4.34, 11.695], [0.012, 7.313, 8.733], [5.95, 8.423, 5.285], [5.747, 9.278, 8.351], [8.778, 2.479, 9.852], [3.725, 4.08, 11.722], [7.364, 8.308, 6.129], [5.576, 2.318, 14.849], [2.105, 6.207, 7.7], [9.842, 5.553, 12.562], [8.967, 1.576, 5.863], [6.956, 2.422, 15.732], [4.511, 8.769, 7.405], [5.628, 8.589, 9.787], [7.072, 8.589, 7.712], [4.584, 9.181, 5.811], [8.59, 4.051, 10.197], [3.486, 9.431, 10.634], [1.116, 0.447, 8.162], [1.873, 5.544, 12.796], [8.209, 4.13, 6.553], [3.106, 8.949, 5.133], [0.577, 7.511, 11.326], [4.355, 1.854, 15.857], [10.344, 2.099, 10.231], [5.953, 1.215, 13.698], [8.014, 2.541, 6.785], [8.266, 6.064, 8.453], [8.723, 0.043, 11.445], [0.682, 6.831, 7.328], [0.907, 7.991, 6.25], [1.112, 3.186, 12.215], [6.642, -0.252, 13.697], [1.533, 2.036, 8.147], [0.567, 1.755, 11.664], [8.243, 2.182, 8.357], [1.695, 4.94, 10.22], [2.145, 10.183, 7.168], [6.48, 2.259, 6.377], [2.668, 0.293, 10.422], [10.131, 0.107, 7.598], [10.202, 5.732, 6.672], [6.413, 5.428, 10.462], [7.892, 6.78, 5.96], [8.597, 5.654, 6.904], [3.987, 2.076, 7.187], [8.492, 9.428, 5.721], [8.661, 6.846, 10.664], [0.594, 6.54, 12.603], [3.59, 6.723, 9.709], [5.273, 3.773, 14.241], [5.31, 1.259, 6.818], [0.48, 10.253, 5.162], [3.426, 1.565, 9.689], [3.064, 2.584, 8.385], [1.362, 10.29, 9.584], [4.706, 7.45, 11.946], [2.675, 5.5, 9.02], [4.272, 8.007, 10.469], [8.702, 4.881, 13.491], [-0.052, 1.4, 19.321], [5.169, 3.93, 17.61], [1.667, 8.055, 21.426], [8.659, -1.098, 17.558], [4.921, 5.24, 15.694], [1.602, 6.904, 17.419], [8.666, 8.055, 21.424], [3.396, 8.05, 17.774], [1.63, 5.632, 19.198], [3.417, 7.728, 23.239], [6.896, 6.63, 19.149], [1.468, 4.3, 17.659], [-0.101, -1.058, 19.527], [1.663, 0.082, 21.224], [-0.061, 2.87, 17.916], [3.423, 6.72, 19.365], [3.311, 4.154, 19.473], [5.166, 2.803, 21.425], [8.818, 4.169, 17.759], [8.667, 2.806, 21.428], [5.245, 5.586, 19.081], [4.711, 6.594, 17.231], [3.416, 0.036, 23.179], [-0.085, 5.288, 23.189], [3.418, 9.167, 21.708], [-0.184, 8.772, 15.818], [6.917, 5.286, 23.184], [1.668, 2.806, 21.423], [-0.081, 6.774, 19.427], [6.937, -0.933, 19.624], [3.412, 9.388, 19.598], [5.195, 0.05, 19.088], [-0.081, 2.477, 23.238], [3.141, 4.385, 15.912], [5.166, 6.582, 22.815], [-0.085, 9.169, 21.709], [7.13, 3.094, 17.677], [6.915, 2.477, 23.24], [-0.026, 4.173, 19.634], [-0.084, 7.73, 23.238], [8.664, 0.083, 21.228], [8.835, 1.654, 17.348], [3.269, 3.139, 17.688], [3.659, 1.433, 18.919], [7.863, -0.124, 14.891], [8.556, 0.279, 19.046], [8.633, 5.646, 19.178], [8.666, 6.583, 22.815], [8.668, 5.334, 21.23], [3.418, 5.286, 23.187], [5.166, 1.331, 22.814], [5.164, 0.082, 21.228], [-0.084, 0.036, 23.181], [1.747, 0.373, 19.155], [6.914, 7.728, 23.239], [1.736, -0.987, 17.654], [5.164, 5.33, 21.231], [9.108, 6.714, 17.351], [8.666, 1.331, 22.814], [1.665, 6.584, 22.818], [8.761, 3.284, 13.486], [6.925, 4.141, 19.541], [-0.083, 3.921, 21.715], [5.167, 8.053, 21.422], [3.417, 3.92, 21.713], [6.917, 0.035, 23.185], [0.026, 8.202, 17.915], [6.917, 3.918, 21.713], [1.665, 5.334, 21.234], [1.666, 1.331, 22.81], [6.918, 9.169, 21.711], [3.416, 2.477, 23.238], [1.751, 1.686, 17.433], [7.6, 7.742, 15.321], [9.344, 5.379, 14.996], [2.954, 0.246, 16.113], [8.009, 1.294, 10.691], [0.117, 3.13, 15.794], [8.591, 9.067, 15.833], [1.476, 8.809, 14.501], [6.73, 1.418, 18.751], [9.093, 1.925, 14.964], [4.546, 6.493, 14.239], [6.88, 5.142, 16.384], [0.648, 7.27, 14.072], [1.385, 0.044, 14.716], [4.139, 8.093, 13.645], [5.46, 9.213, 14.02], [5.422, 5.27, 12.28], [1.115, 4.994, 15.603], [3.02, 8.474, 15.519], [8.156, 6.207, 15.967], [4.604, -0.819, 17.358], [2.597, 8.676, 13.069]]}, "run_times": ["melt and quench of 2 cells with the learned potential PET-MAD, 64 runs (166 atoms): 2,081 to 5,269 s each on 4 vCPUs (AMD EPYC, Intel Xeon).", "r²SCAN relaxation, 128 runs (166 atoms): 111 to 739 s each on 16 vCPUs (AMD EPYC, Intel Xeon).", "HSE06 single point, 4 runs (166 atoms): 415 to 2,049 s each on 16 vCPUs (AMD EPYC, Intel Xeon)."]}